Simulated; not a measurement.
{"formula": "Mg2InTaN4", "space_group": "I-42m", "property": "second-order optical susceptibility", "method": {"name": "r²SCAN perturbation theory to third order, for the electrons at low frequency with the ions held", "program": "The DFT code, with our own scripts for the figures over directions", "known_error": "In our tests on 17 crystals with gaps over 1.5 eV in r²SCAN, a main entry was typically 15% from the one measured with infrared light and at worst 3 times it, in NaNO₂, and small entries were far rougher."}, "notes": ["The response has local fields but no excitons, and keeps r²SCAN's own gap, which is about 2.5 eV on its k-mesh, though a mesh can miss the band edges.", "d is half of χ⁽²⁾, in Voigt's notation with x, y and z along a, b and c. Symmetry, and Kleinman's at low frequency, gives the entries that aren't listed, and all change sign in the inverted crystal.", "A powder's d is Kurtz and Perry's root mean square over orientations, which ignores phase matching. The largest d is a size, without its sign.", "Miller's ratio is the powder's d over the cube of the mean linear susceptibility.", "A direction in square brackets is a lattice vector's.", "The values leave out spin–orbit coupling.", "The remaining notes are on the crystal's structure and ground state.", "The gap in r²SCAN is typically 20 to 30% too narrow, by our tests."], "values": {"powder_d_pm_per_V": 7.24, "largest_d_with_pump_and_harmonic_polarised_alike_pm_per_V": 9.9, "light_polarised_for_that_d": "along [221]", "d_pm_per_V": {"d14": -8.57}, "refractive_indices_for_light_polarised": {"across c": 2.358, "along c": 2.175}, "miller_ratio_pm_per_V": 0.092}, "structure": {"cell": {"a": 4.803, "c": 9.515}, "sites": [["Mg", "4d", 0, 0.5, 0.25], ["In", "2a", 0, 0, 0], ["Ta", "2b", 0, 0, 0.5], ["N", "8i", 0.2306, 0.2306, 0.3781]], "relaxed_in": "r²SCAN", "starting_structure": "a calculated one from the Alexandria database"}, "ground_state": {"method": "r²SCAN", "program": "dft", "energy_above_hull_meV_per_atom": 66, "magnetic_order": "none"}, "run_times": {"this_property": ["r²SCAN DFPT Raman tensors and χ⁽²⁾ with their ground state (8 atoms, 5×5×5 k-mesh, further k-points of its own for the field's response): 37 s on 16 vCPUs (Intel Xeon)."]}}